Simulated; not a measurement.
{"formula": "Ca3AgIn", "space_group": "Cmcm", "property": "plasma frequency and Fermi velocity", "method": {"name": "r²SCAN", "program": "The DFT code and BoltzTraP2 26.3.1", "known_error": "In our tests on 28 metals, its plasma frequencies missed the measured ones by 13% in the median and were mostly too high, most of all in the magnets Fe and FeSn, at 1.7 and 2.6 times the measured."}, "notes": ["BoltzTraP2 interpolated the bands from 335 irreducible k-points. The sums over the Fermi surface are at 300 K, without spin–orbit coupling. The plasma frequency is Drude's, unscreened. All electrons are taken to have one mean free path λ, which isn't calculated. Correlations that make electrons heavier are left out."], "structure": {"cell": {"a": 5.372, "b": 20.857, "c": 5.36}, "sites": [["Ca", "4c", 0, 0.072, 0.25], ["Ca", "4c", 0, 0.2492, 0.25], ["Ca", "4c", 0, 0.4261, 0.25], ["Ag", "4c", 0, 0.66, 0.25], ["In", "4c", 0, 0.842, 0.25]], "relaxed_in": "r²SCAN", "starting_structure": "a calculated one from the Alexandria database"}, "values": {"plasma_frequency_eV": 3.98, "rms_fermi_velocity_1e5_m_per_s": 5.22, "resistivity_times_mean_free_path_1e-16_ohm_m2": 17.4, "lowest_plasma_frequency_eV": 3.32, "highest_plasma_frequency_eV": 4.43, "resistivity_times_mean_free_path_along_best_axis_1e-16_ohm_m2": 14.6, "resistivity_times_mean_free_path_along_worst_axis_1e-16_ohm_m2": 23.8}, "ground_state": {"method": "r²SCAN", "program": "dft", "energy_above_hull_meV_per_atom": 60, "magnetic_order": "none"}, "notes_on_the_results": {"notes": ["The plasma frequency is 4.43 eV along c, 4.11 along a and 3.32 along b, with a root mean square of 3.98. On their own k-mesh, these sums have 0.67 states per eV and atom at the Fermi level.", "The resistivity times λ is 14.6 × 10⁻¹⁶ Ω m² along c, 16.2 along a and 23.8 along b, with a harmonic mean of 17.4."]}, "run_times": {"this_property": ["r²SCAN single point with band energies, 5 runs (10 atoms, 144 k-points): from 10 s (bands at 56 k-points) to 38 s (bands at 335 k-points) on 16 vCPUs (AMD EPYC), summing to 2.1 min.", "BoltzTraP2, band interpolation and Boltzmann transport, 3 runs (10 atoms, 6 bands): from 4 s (56 irreducible k-points) to 5 s (335 irreducible k-points) on 4 vCPUs (AMD EPYC), summing to 14 s.", "Together these used 34 vCPU-minutes."]}}